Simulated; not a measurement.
{"material": "amorphous La₆₃Nb₃₇ oxide", "nominal_atomic_percent": {"La": 21.95, "Nb": 12.89, "O": 65.16}, "how_its_cells_were_made": "The learned potential PET-MAD-S 1.6 cooled 6 melts of about 100 atoms (starting temperature 3900 to 4300 K) at 86 to 94 K/ps, with its pressure corrected to DFT's, to 45% of their starting temperature, and then to 300 K in a few ps. VASP, in r²SCAN+rVV10 without spin, then relaxed each glass's atoms and volume at 0 K. Springs kept the hot anions from pairing. So fast a quench leaves more disorder than a real glass has, and the composition may really crystallise or unmix.", "cell": "Number 4 of 6. One cell's values scatter about the glass's.", "atoms_in_the_cell": {"La": 21, "Nb": 13, "O": 64}, "structure": {"method": "A learned potential's quench, last relaxed in r²SCAN+rVV10 by our DFT code.", "cubic_cell_side_angstrom": 11.398, "positions_angstrom": {"La": [[5.61, 5.37, 0.93], [4.36, 7.82, 9.36], [6.65, 2.23, 6.7], [10.76, 3.2, 0.92], [2.46, 2.3, 5.9], [4.15, 11.01, 4.13], [6.89, 2.25, 10.85], [8.13, 1.99, 3.01], [2.03, 10.21, 0.55], [9.83, 7.06, 10.81], [6.05, 5.76, 5.02], [9.37, 10.75, 0.72], [8.45, 10.06, 4.44], [0.81, 9.9, 6.28], [2.5, 4.89, 3.24], [0.19, 7.84, 3.33], [0.71, 1.56, 9.16], [10.52, 3.99, 5.02], [9.41, 7.3, 6.58], [7.44, 10.48, 8.95], [1.62, 5.68, 7.57]], "Nb": [[6.62, 5.4, 8.3], [6.18, 8.83, 6.36], [5.15, 2.77, 3.4], [9.39, 4.22, 8.32], [1.81, 6.14, 11.39], [10.99, 9.89, 9.5], [3.01, 7.54, 5.35], [9.85, 1.04, 6.64], [0.27, 0.48, 3.21], [8.92, 5.9, 2.47], [3.12, 3.65, 10.1], [3.93, 0.15, 9.0], [5.89, 9.93, 0.98]], "O": [[7.48, 7.79, 5.2], [0.52, 0.75, 1.29], [10.78, 11.14, 7.8], [8.34, 0.84, 7.87], [10.73, 0.09, 5.21], [7.9, 5.31, 6.71], [8.88, 1.83, 0.77], [5.59, 0.99, 8.77], [9.34, 3.99, 2.87], [0.46, 6.14, 10.07], [6.65, 3.38, 4.52], [3.25, 5.05, 0.76], [1.07, 7.39, 5.72], [9.04, 5.22, 0.66], [4.7, 1.8, 5.27], [5.37, 9.65, 7.97], [10.67, 5.2, 7.24], [5.45, 4.34, 7.35], [7.26, 9.85, 2.22], [2.52, 7.27, 3.5], [3.55, 5.69, 5.48], [8.38, 1.07, 5.25], [3.27, 2.64, 3.33], [8.7, 5.93, 9.01], [5.83, 1.06, 2.91], [9.14, 3.0, 6.78], [9.05, 9.21, 10.08], [4.05, 10.17, 10.3], [11.31, 9.17, 11.29], [0.87, 10.01, 2.74], [11.33, 2.38, 3.28], [6.13, 10.42, 5.33], [6.84, 11.2, 11.26], [7.99, 9.33, 7.04], [7.13, 6.13, 2.73], [3.09, 1.44, 10.07], [4.95, 7.96, 5.12], [11.03, 8.51, 8.2], [2.79, 0.33, 7.51], [4.8, 4.77, 3.13], [9.95, 6.15, 4.16], [5.92, 5.98, 9.96], [0.69, 5.81, 1.52], [9.72, 0.01, 2.89], [2.46, 3.35, 8.31], [10.29, 0.2, 10.2], [10.32, 8.86, 5.04], [4.22, 10.27, 1.82], [4.89, 3.45, 10.62], [1.49, 3.38, 11.0], [1.79, 0.52, 4.43], [5.84, 8.3, 0.18], [2.87, 9.5, 5.36], [6.32, 3.2, 1.62], [3.02, 7.54, 7.47], [9.62, 7.59, 1.84], [0.09, 2.1, 6.89], [6.03, 7.1, 7.54], [2.99, 5.56, 9.67], [10.34, 3.33, 9.61], [7.53, 3.59, 8.91], [1.37, 10.6, 9.6], [1.33, 4.25, 5.28], [2.54, 7.82, 11.39]]}}, "density": {"method": "The volume that VASP's r²SCAN+rVV10 gave after the learned potential's quench.", "known_error": "It was 4% from the measured density (root mean square) in 45 oxide glasses and dense films.", "g_per_cm3": 5.77}, "thermal_conductivity": {"method": "Calculated by the harmonic theory of Allen and Feldman, in r²SCAN+rVV10 without spin, by our plane-wave PAW DFT code. That relaxed the cell's atoms again at its volume, to 0.003 eV/Å, and found its force constants by perturbation theory, at 500 eV and Γ. They were interpolated to 4×4×4 wavevectors, with the long-ranged forces of the Born charges. A mode's diffusivity sums its couplings to the others by the heat flux, and we gave that sum's delta function a Gaussian's standard deviation of 0.96 meV, which is four spacings of the lower half of the modes. The modes have Bose–Einstein statistics, and the structure is frozen at every temperature. Anharmonicity, the long free paths of sound waves, any electrons' heat and a film's interfaces are left out.", "known_error": "It usually reads low, and it failed its check on films. For about 55 bulk oxide glasses at room temperature, it gave a median 0.8 of the measured value, and 0.65 to 1.1 for eight in ten. About a quarter of those were measured as diffusivities, which we multiplied by our own heat capacities. For 19 oxide and nitride films the median was 0.8 too, but that range was 0.5 to 1.6, and it predicted the changes between one laboratory's films no better than assuming none. In–Zn and In–Ga–Zn oxides read 0.45 to 0.75, and no oxide of Hf or Zr could be checked. Other temperatures are nearly unchecked, and the cold values can be much lower still, as Si₃N₄'s was at 100 K.", "at_300_k_w_per_m_k": 0.721, "along_x_y_and_z_at_300_k_w_per_m_k": [0.719, 0.735, 0.709], "by_temperature_w_per_m_k": {"100 K": 0.391, "150 K": 0.518, "200 K": 0.61, "250 K": 0.675, "300 K": 0.721, "400 K": 0.778, "500 K": 0.809, "600 K": 0.828}}, "dielectric_response": {"method": "Perturbation theory in r²SCAN+rVV10 by our DFT code, on a shifted 2×2×2 mesh, with the ions' part from the harmonic modes at Γ. One soft mode can dominate that part in a cell.", "known_error": "These weren't themselves checked against measurements. In 356 oxide cells both constants were a median 2% above those of a method in VASP, whose static constant erred by about 25% against measured oxides. That one was 1.6 to 1.8 times too high for five of nine films with much La or Zr, and only 0.4 to 0.6 of the four highest measured constants, those of Nb₂O₅, SrTa₂O₆, LaLuO₃ and a bismuth borate.", "electronic_dielectric_constant": 4.38, "static_dielectric_constant": 24.3, "mean_born_charges_e": {"La": 4.27, "Nb": 5.44, "O": -2.51}}, "run_times": ["r²SCAN+rVV10 relaxation, perturbation theory with a field and Allen–Feldman sums in our DFT code (98 atoms): 756 s on 16 vCPUs (AMD EPYC)."]}